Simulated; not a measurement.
{"material": "amorphous Ge₈In₅Se₈₇", "family": "infrared chalcogenide glasses", "design": {"base": "Se", "second": "Ge", "second_percent": 8, "third": "In", "third_percent": 5, "fourth": null, "fourth_percent": 0}, "nominal_atomic_percent": {"Ge": 8.0, "In": 5.0, "Se": 87.0}, "method": "One cell of this glass, which learned potentials quenched from the melt and DFT then relaxed. One cell's values scatter about the glass's. The melts were cooled under a load, which was chosen to bring six trial glasses near their measured densities. So fast a quench leaves more disorder than a real glass has, and the composition may really crystallise or unmix. VASP then calculated the cells in r²SCAN+rVV10 at one k-point, without spin. A cell counts as relaxed if no force is over 0.15 eV/Å. A learned potential proposes how the ions follow a strain or a field, and directions in which it slides are pinned. That can leave one cell's modulus a fifth too high. The moduli are Voigt's averages, an upper bound. Neighbours are counted within 0.4 Å of the sum of their covalent radii but not across four-membered rings, and their means are over the atoms. The mean bond length averages each kind of bond's median. The formation energy is from the elements' crystals and molecules, whose runs had their own cutoff and k-meshes, with no correction. The electrons' responses are plain r²SCAN's. The spectrum is of independent electrons on a finer mesh, with the empty bands raised by HSE06's shift. Tauc's line is fitted where α is 100,000 to 400,000 per cm. The index is at 1550 nm, from that spectrum alone. The index leaves out the defects' absorption, below the Tauc gap or under 0.25 eV in r²SCAN. A nearly gapless cell's index can be a fifth from the others'.", "check_against_measurements": {"summary": "Against measurements on chalcogenide films and glasses, this method's mean error, and its root-mean-square error in a change, were: density 3% low and 4% (32 cases, and 1 with no value); Young's modulus 14% low and 20% (32 cases); index 7% high and 11% (18 cases); dielectric constant κ 4% high and 24% (8 cases, and 2 with no value); Tauc gap 22% low and 29% (27 cases). Over amorphous materials of all sorts, they were 1% high and 2% for 50 bond lengths, and 1% high and 13% for 53 coordination numbers. Between like materials the Tauc gap did no better than predicting no change. There were too few cases to judge dielectric constant κ. No formation energy or thermal conductivity was compared.", "properties": {"density": {"bar": "met", "least_change_taken_as_resolved": "10%"}, "Young's modulus": {"bar": "missed, with an error in a change of 20%, against a bar of 13% and 44% for predicting no change", "least_change_taken_as_resolved": "22%"}, "refractive index": {"bar": "missed, with an error in a change of 11%, against a bar of 3.5% and 22% for predicting no change", "least_change_taken_as_resolved": "13%"}, "mean bond length": {"bar": "missed, with an error in a change of 2.7% among films, against a bar of 2% and 22% for predicting no change", "least_change_taken_as_resolved": "4%"}, "mean coordination number": {"bar": "missed, with an error in a change of 13% (15% among films), against a bar of 10% and 69% for predicting no change", "least_change_taken_as_resolved": "17%"}}, "failed": {"Tauc gap, between like materials": "an error in a change of 29%, against a bar of 9% and 24% for predicting no change"}}, "atoms_in_the_cell": {"Ge": 8, "In": 4, "Se": 85}, "density_g_per_cm3": 4.353, "youngs_modulus_gpa": 16.067, "mean_coordination": 2.309, "mean_bond_length_angstrom": 2.408, "formation_energy_ev_per_atom": -0.029, "bulk_modulus_gpa": 12.828, "shear_modulus_gpa": 6.221, "failures": [], "structure_from_the_learned_potential": {"cubic_cell_side_angstrom": 14.399, "positions_angstrom": {"Ge": [[2.056, 2.493, 0.847], [7.063, 6.001, 1.431], [7.121, 7.035, 9.345], [7.157, 11.622, 12.748], [9.679, 13.438, 7.755], [4.299, 1.516, 3.295], [0.404, 8.944, 11.949], [10.49, 10.22, 6.944]], "In": [[2.142, 6.062, 13.371], [0.383, 13.418, 11.025], [2.983, 1.365, 11.54], [9.592, 14.149, 13.307]], "Se": [[5.015, 12.127, 5.467], [8.206, 7.598, 11.385], [2.241, 12.165, 12.41], [13.124, 3.158, 1.789], [5.448, 8.555, 11.874], [5.811, 5.041, 4.967], [9.871, 4.787, 5.823], [7.06, 11.312, 4.717], [9.529, 3.014, 11.025], [2.178, 7.498, 3.349], [2.292, 6.579, 5.561], [5.691, 10.788, 11.043], [7.243, 8.472, 7.431], [9.131, 6.936, 0.541], [4.838, 7.527, 9.85], [6.465, 9.49, 3.375], [12.716, 9.512, 6.512], [4.619, 11.085, 7.576], [10.969, 4.826, 7.999], [7.26, 3.591, 10.684], [3.974, 2.289, 5.541], [2.546, 14.27, 3.435], [0.769, 3.912, 13.914], [3.536, 0.482, 6.956], [8.882, 3.359, 1.817], [4.713, 5.597, 13.234], [11.121, 13.77, 9.612], [9.244, 8.277, 6.27], [2.507, 10.171, 7.356], [10.365, 2.637, 0.146], [12.445, 1.312, 6.735], [9.411, 13.564, 1.451], [0.468, 1.626, 2.457], [10.294, 7.432, 2.485], [12.666, 11.804, 1.193], [10.079, 9.755, 2.944], [6.187, 13.572, 13.726], [5.495, 10.43, 1.472], [2.213, 8.248, 0.434], [9.411, 11.76, 12.206], [12.637, 9.783, 11.327], [9.849, 10.647, 9.224], [4.094, 3.715, 11.058], [1.378, 4.596, 8.601], [7.364, 0.833, 12.546], [5.155, 7.112, 0.662], [10.336, 4.282, 12.841], [7.519, 6.146, 3.807], [12.761, 12.9, 12.664], [7.318, 4.752, 8.648], [4.556, 6.755, 6.079], [7.342, 10.0, 0.044], [2.351, 12.634, 1.687], [1.167, 12.12, 7.259], [0.365, 1.236, 7.005], [12.977, 5.866, 7.499], [12.319, 10.387, 3.086], [11.508, 8.053, 12.491], [8.005, 11.975, 8.599], [7.122, 0.419, 6.069], [3.285, 0.824, 14.122], [13.939, 12.104, 8.904], [11.659, 1.574, 8.931], [7.819, 1.557, 4.046], [3.717, 4.232, 8.816], [11.725, 2.457, 3.527], [0.941, 3.474, 6.603], [0.567, 1.538, 10.818], [10.49, 12.325, 5.808], [2.213, 10.208, 11.123], [0.083, 9.055, 14.288], [3.657, 3.566, 2.26], [11.625, 4.714, 4.369], [8.939, 1.248, 7.306], [3.05, 9.642, 3.752], [6.353, 0.487, 2.603], [1.29, 11.062, 3.031], [5.31, 0.623, 8.574], [4.227, 13.818, 10.263], [13.003, 8.06, 8.336], [11.683, 13.814, 1.9], [11.908, 0.681, 12.614], [10.461, 6.795, 10.857], [6.9, 3.781, 0.639], [0.857, 6.772, 11.2]]}}, "structure_relaxed_by_dft": {"cubic_cell_side_angstrom": 14.354, "positions_angstrom": {"Ge": [[2.177, 2.475, 0.785], [7.457, 5.474, 1.554], [6.908, 6.993, 9.233], [7.033, 11.326, 12.812], [9.315, 13.547, 7.718], [4.273, 1.221, 3.302], [0.272, 8.817, 12.009], [10.132, 10.323, 7.018]], "In": [[2.436, 6.123, 13.142], [0.237, 13.594, 11.459], [3.017, 1.436, 11.336], [9.107, 13.994, 13.74]], "Se": [[5.221, 12.05, 5.378], [7.848, 7.564, 11.371], [2.136, 12.111, 12.496], [13.343, 3.679, 1.972], [5.368, 8.392, 11.781], [5.71, 4.929, 5.039], [9.999, 4.76, 6.146], [6.996, 10.762, 4.568], [9.768, 3.322, 10.705], [2.4, 7.525, 3.136], [2.333, 6.65, 5.34], [5.622, 10.662, 10.967], [7.113, 8.432, 7.332], [9.483, 6.493, 0.743], [4.608, 7.436, 9.681], [6.202, 8.992, 3.225], [12.46, 9.956, 6.621], [4.33, 10.908, 7.311], [11.567, 4.877, 8.007], [7.43, 3.656, 10.625], [3.937, 2.035, 5.555], [2.27, 14.197, 3.277], [0.962, 4.104, 13.967], [3.798, 0.189, 6.972], [9.632, 2.453, 1.137], [5.009, 5.527, 13.157], [11.13, 13.415, 9.333], [9.246, 8.206, 6.388], [2.051, 10.76, 6.924], [11.486, 2.681, 14.07], [12.512, 1.218, 6.556], [9.323, 13.263, 1.907], [0.562, 1.739, 2.448], [10.209, 7.498, 2.729], [12.646, 11.91, 1.577], [9.755, 9.829, 2.613], [5.975, 13.051, 14.084], [5.235, 10.002, 1.346], [2.5, 8.408, 0.135], [9.278, 11.746, 12.39], [12.483, 9.792, 11.465], [9.442, 10.744, 9.264], [4.076, 3.771, 10.832], [1.5, 4.587, 8.289], [6.84, 0.566, 12.922], [5.319, 6.355, 1.037], [10.708, 4.895, 12.154], [7.629, 5.791, 3.968], [12.539, 13.359, 13.076], [7.328, 4.74, 8.547], [4.581, 6.814, 5.967], [6.999, 9.387, 14.201], [2.126, 12.525, 1.548], [1.302, 12.72, 8.138], [0.478, 1.344, 6.523], [13.23, 6.292, 7.229], [11.932, 10.463, 3.248], [11.061, 8.335, 12.586], [7.598, 12.309, 8.804], [7.088, 1.797, 6.229], [3.033, 0.679, 13.888], [13.877, 11.949, 9.364], [11.891, 1.271, 8.832], [7.445, 1.983, 3.902], [3.792, 3.91, 8.514], [11.962, 2.693, 3.601], [0.915, 3.65, 6.241], [0.606, 1.531, 10.455], [9.868, 12.33, 5.741], [1.957, 10.235, 11.077], [0.201, 8.868, 0.004], [3.992, 3.275, 2.148], [11.398, 4.906, 4.355], [9.189, 1.536, 7.295], [3.037, 9.731, 3.663], [6.365, 0.124, 2.953], [1.131, 10.967, 2.945], [5.611, 0.269, 8.608], [4.306, 13.701, 10.318], [12.995, 8.386, 8.283], [11.532, 13.876, 2.311], [11.214, 0.808, 12.368], [10.356, 6.934, 10.798], [7.535, 3.339, 0.442], [0.844, 6.723, 11.11]]}}, "run_times": ["melt and quench on a learned NEP in LAMMPS, and an anneal on PET-MAD-S 1.6, 6 runs (97 to 103 atoms): 641 to 1,100 s each on 4 vCPUs (AMD EPYC, Intel Xeon).", "r²SCAN+rVV10 relaxation in VASP, 6 runs (97 to 103 atoms): 801 to 2,642 s each on 16 vCPUs (AMD EPYC).", "r²SCAN response to a field in VASP, 3 runs (97 to 102 atoms): 1,431 to 3,321 s each on 16 vCPUs (AMD EPYC, Intel Xeon).", "r²SCAN+rVV10 force constants in VASP, 3 runs (97 to 102 atoms): 433 to 853 s each on 16 vCPUs (AMD EPYC, Intel Xeon).", "r²SCAN+rVV10 elastic constants in VASP, 5 runs (97 to 102 atoms): 690 to 1,721 s each on 16 vCPUs (AMD EPYC, Intel Xeon).", "HSE06 levels in VASP, 4 runs (97 to 102 atoms): 213 to 266 s each on 16 vCPUs (AMD EPYC, Intel Xeon).", "r²SCAN optical spectrum in VASP, 4 runs (97 to 102 atoms): 464 to 850 s each on 16 vCPUs (AMD EPYC).", "r²SCAN response to a field in VASP, with no result: 69 s on 16 vCPUs (Intel Xeon).", "r²SCAN+rVV10 elastic constants in VASP, with no result: 1,010 s on 16 vCPUs (AMD EPYC)."]}